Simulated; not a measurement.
{"series": "on hydroxylated monoclinic HfO₂(-111), with 2.3 terminal OH and 2.3 bridging OH per nm²: first HfL₄ binds at O–H and loses L as HL; and in this step the radical O takes a hydrogen from the grafted group's L", "what_changes": "the ligand L", "about": "These values are gathered from the members' own records, and the series may have further members that aren't given here. A pair of members is compared in the methods that have both. The methods disagree on it if two put it in opposite orders, each by more than any stated margin, and it's otherwise too close to tell if one is within that margin. Signs are counted likewise. A percentage is null where the mean size is within the margin. Agreement between methods doesn't show that they're right.", "quantities": [{"quantity": "the reaction energy, in eV", "methods_and_checks": ["Plane-wave PAW DFT on slabs in the DFT code, with no zero-point terms. A learned potential proposed the structures, r²SCAN+rVV10 converged them, and any other method is a single point on those. This sort of step hasn't been checked against measurements. Where 17 of our saddles' energies from the gas were set against experiments, mostly for small molecules on silicon and metals, r²SCAN+rVV10 was off by 0.38 eV on average (70% of their mean size), and too low in 16. On the same structures the error was 0.30 eV (55%) in rev-vdW-DF2, 0.28 eV (51%) in RPBE. RPBE has no dispersion term, so can put a state that dispersion binds, as it does a large adsorbed molecule, far too high. The methods' agreement is therefore also counted without it."], "members": [{"member": "NEtMe", "r²SCAN+rVV10": -0.83, "HSE06-D3(BJ)": -0.65, "rev-vdW-DF2": -0.86, "RPBE": -0.83, "ωB97M-V": -0.52}, {"member": "NMe₂", "r²SCAN+rVV10": -0.89, "HSE06-D3(BJ)": -0.7, "rev-vdW-DF2": -0.95, "RPBE": -1.01, "ωB97M-V": -0.68}], "agreement": {"margin": 0.03, "all methods but RPBE": {"on_each_member's_sign": {"agree": 2, "disagree": 0}, "on_each_pair's_order": {"agree": 1, "disagree": 0}}, "all methods": {"on_each_member's_sign": {"agree": 2, "disagree": 0}, "on_each_pair's_order": {"agree": 1, "disagree": 0}}, "HSE06-D3(BJ) against r²SCAN+rVV10": {"on_each_member's_sign": {"agree": 2, "disagree": 0}, "on_each_pair's_order": {"agree": 1, "disagree": 0}, "mean_difference": 0.185, "mean_absolute_difference_as_percent_of_the_mean_size": 21.5, "mean_absolute_difference_in_changes_between_members_as_percent_of_their_mean_size": 16.7}, "rev-vdW-DF2 against r²SCAN+rVV10": {"on_each_member's_sign": {"agree": 2, "disagree": 0}, "on_each_pair's_order": {"agree": 1, "disagree": 0}, "mean_difference": -0.045, "mean_absolute_difference_as_percent_of_the_mean_size": 5.2, "mean_absolute_difference_in_changes_between_members_as_percent_of_their_mean_size": 50.0}, "ωB97M-V against r²SCAN+rVV10": {"on_each_member's_sign": {"agree": 2, "disagree": 0}, "on_each_pair's_order": {"agree": 1, "disagree": 0}, "mean_difference": 0.26, "mean_absolute_difference_as_percent_of_the_mean_size": 30.2, "mean_absolute_difference_in_changes_between_members_as_percent_of_their_mean_size": 166.7}, "RPBE against r²SCAN+rVV10": {"on_each_member's_sign": {"agree": 2, "disagree": 0}, "on_each_pair's_order": {"agree": 1, "disagree": 0}, "mean_difference": -0.06, "mean_absolute_difference_as_percent_of_the_mean_size": 7.0, "mean_absolute_difference_in_changes_between_members_as_percent_of_their_mean_size": 200.0}}}]}